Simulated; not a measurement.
{"formula": "Mg(OH)2", "space_group": "P-3m1", "property": "the electronic and static permittivities, Born charges and optical vibrations at Γ", "method": {"name": "the dielectric response, starting from the crystal as relaxed in PBEsol", "program": "our DFT code", "run_in": "PBEsol", "as_run": ["Our DFT code calculated the response to a field and the vibrations at Γ by perturbation theory in PBEsol, for the relaxed crystal."], "by_quantity": ["birefringence: PBEsol, of the electrons alone, at long wavelengths; in size", "refractive index: PBEsol, of the electrons alone, at long wavelengths"], "in_general": "Perturbation theory gives the electronic permittivity and, except in most magnets, the Born charges. Where it can't take the ground state's functional, another stands in. Harmonic vibrations give the ions' part. Against measurements, r²SCAN's electronic permittivity was typically 5% off (HSE06's 2%), at worst 31% high or 66% low, and the top frequency 3%. Across 120 crystals, r²SCAN's static permittivity was typically 4% off below 20, and 21% above. Our DFT code gives the electrons' response and force constants. A repeat uses VASP. Our own scripts take slopes where runs give only forces or Berry phases, impose symmetry and sum rules, find the modes, and apply Gonze and Lee's formulas."}, "notes": ["Our DFT code calculated the response to a field and the vibrations at Γ by perturbation theory in PBEsol, for the relaxed crystal."], "structure": {"cell": {"a": 3.151, "c": 4.579}, "sites": [["Mg", "1a", 0, 0, 0], ["O", "2d", "1/3", "2/3", 0.2267], ["H", "2d", "1/3", "2/3", 0.4395]], "relaxed_in": "PBEsol", "starting_structure": "a measured one from the Crystallography Open Database"}, "values": {"electronic_permittivity": 2.73, "static_permittivity": 8.2, "refractive_index": 1.653, "birefringence": 0.013, "lowest_optical_vibration_at_Γ_in_cm⁻¹": 278, "highest_vibration_at_Γ_without_the_longitudinal_shift_in_cm⁻¹": 3675, "highest_vibration_at_Γ_with_the_longitudinal_shift_in_cm⁻¹": 3701}, "notes_on_the_results": {"notes": ["Electronic permittivity ε∞, with the ions held: 2.74 in the plane of a and b and 2.70 along c, with a mean of 2.73. Well below the gap and above the vibrations, the mean gives a refractive index of 1.653, and the birefringence is 0.013, with the lower index for a field along c.", "Born charges in e, as means over directions: Mg +2.04, O −1.45, H +0.43.", "Static permittivity, with the ions free and the cell held: 10.2 in the plane of a and b and 4.38 along c, with a mean of 8.23. Of the 5.50 that the ions add to the mean, 2.93 comes from the vibration at 390 cm⁻¹ (kinetic energy 95% H), 2.02 from that at 366 cm⁻¹ (58% Mg and 40% O) and 0.54 from that at 472 cm⁻¹ (58% Mg and 40% O). The polar vibrations' mean frequency, weighted by what each adds and taken over inverse squares, is 387 cm⁻¹.", "Optical vibrations at Γ, without the longitudinal shift, in cm⁻¹: 278 (×2), 366* (×2), 390* (×2), 447, 472*, 857 (×2), 3613, 3675*. Those marked * are infrared-active. The lowest one's kinetic energy is 99% O, and the highest one's 94% H. With the field that a long polar wave brings, the highest frequency in any direction is 3701 cm⁻¹."]}, "run_times": {"this_calculation": ["Our DFT code, PBEsol DFPT Γ-point phonons, permittivity and Born charges with their ground state (5 atoms, 245 k-points, 384-point k-mesh for the field's response in a reduced basis): 17 s on 4 vCPUs (Intel Xeon)."]}}